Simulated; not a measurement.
{"formula": "Al6Ge5", "space_group": "R-3c", "property": "a calculation that gave no result", "of": {"calculation": "a search for hops corrected in HSE06", "settings": {"ion": "Al", "by": "interstitial", "charge": 0, "directions": 1}}, "method": {"name": "a search for hops corrected in HSE06, for the crystal as relaxed in r²SCAN", "program": "dft"}, "structure": {"cell": {"a": 11.456, "c": 11.665}, "sites": [["Al", "36f", 0.0763, 0.2388, 0.4091], ["Ge", "12c", 0, 0, 0.1435], ["Ge", "18e", 0.3498, 0, 0.25]], "relaxed_in": "r²SCAN", "starting_structure": "a calculated one from the Materials Project"}, "ground_state": {"method": "r²SCAN", "program": "dft", "energy_above_hull_meV_per_atom": 47, "magnetic_order": "none"}, "notes_on_the_results": {"notes": ["No barrier is given for interstitial Al in a neutral cell, since DFT moves the atoms at the two ends of one hop by over a third of its length in all, so one end may have slid into the other. The search ran in the learned potential PET-OMat, in a supercell of 66 atoms that repeats every 11.5 Å, with the crystal's lattice held. The supercell is neutral, but its interstitial may pass charge to the crystal's bands, and a real one may be charged. The lattice is r²SCAN's, and HSE06's own could give another barrier. r²SCAN by the DFT code ran first, and put the saddle that seems to limit the path at 0.33 eV, with no correction for the cell's size. That isn't HSE06's value. As the potential relaxes it in this supercell, without DFT, the interstitial can rest in several forms. Form A is a pair of Al atoms 2.69 Å apart that share one Al site. Form B, which is 0.05 eV higher, is at (0.47, 0.22, 0.05), with 4 Ge at 2.45 to 2.64 Å and 4 Al at 2.63 to 2.92 Å. Form C, which is 0.06 eV higher, is a pair of Al atoms 2.62 Å apart that share one Al site. Form D, which is 0.20 eV higher, is at (0.49, 0.16, 0.08), with 4 Ge at 2.51 to 2.67 Å and 4 Al at 2.64 to 2.73 Å. Form E, which is 0.25 eV higher, is spread out, with 3 Al atoms off their sites in place of 2, whose sites span 3.22 Å. In HSE06, form A is the lowest, and form B is 0.02 eV higher and form C is 0.12 eV higher. Energies are counted from the interstitial's lowest form, and the potential's values, in the same supercell, are in brackets. Those values, all of the potential's other figures below and the lengths of the hops come from structures that the potential relaxed and DFT didn't. The interstitial's hops calculated in HSE06 are one from form B to form E, in which 2 atoms move together, by 1.68 and 1.58 Å, with its saddle at 0.25 eV (0.31); one from form A to form A, in which 3 atoms move together, by 2.00, 2.00 and 1.95 Å, at 0.30 eV (0.28); one from form A to form E, in which 2 atoms move together, by 1.72 and 0.79 Å, at 0.35 eV (0.29). The potential's own energies, on structures that it relaxed and DFT didn't, give 0.28 eV in this supercell. Taken as they stand, DFT's give a path along c at 0.30 eV. That figure fails a check, so it may be far off, and doesn't count as a value. The path also needs 2 other kinds of hop, with lower saddles, which only the potential calculated. Within one search, any second potential only recalculates the energies, with no atom moved, and its figures aren't given here.", "The remaining notes are on the crystal's structure and ground state.", "At its size, the gap in r²SCAN is typically 20 to 40% too narrow, by our tests, and can be under half the real one."]}, "run_times": {"this_calculation": ["HSE06 single point (22 atoms, 2×2×2 k-mesh): 11 s on 16 vCPUs (AMD EPYC).", "r²SCAN single point (22 atoms, 2×2×2 k-mesh): 20 s on 4 vCPUs (AMD EPYC).", "r²SCAN single point, 12 runs (67 atoms, 9 k-points, spin-polarised): 48 to 80 s each on 16 vCPUs (AMD EPYC), summing to 13 min.", "The learned potential PET-MAD, relaxations and nudged elastic bands for an interstitial's hops, then single points of the smaller cell in PET-OMat (67 atoms, at least 51 paths, minima and saddles relaxed again with 199 atoms): 46 min on 16 vCPUs (Intel Xeon).", "The learned potential PET-OMat, relaxations and nudged elastic bands for an interstitial's hops, then single points of the smaller cell in PET-MAD (67 atoms, at least 27 paths, minima and saddles relaxed again with 199 atoms): 24 min on 16 vCPUs (AMD EPYC).", "The learned potential PET-OMat, finite-difference Hessian to precondition DFT's steps, 6 runs (67 atoms): 38 to 68 s each on 4 vCPUs, summing to 5.8 min.", "HSE06 single point, 12 runs (67 atoms, 9 k-points, spin-polarised): 45 min to 2.6 h each on 32 vCPUs (AMD EPYC), summing to 12 h.", "Together these used 400 vCPU-hours."]}}